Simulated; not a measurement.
{"formula": "CdSnAsP", "space_group": "Cc", "property": "refractive index and optical absorption", "method": {"name": "r²SCAN+rVV10 by independent particles, moved to HSE06's gap, without excitons, local fields, phonons or spin–orbit coupling", "program": "dft", "known_error": "In our tests on 54 crystals with direct gaps over 1.2 eV, it missed the refractive index measured below the gap by 3% on average, while Abbe numbers were about a quarter too high, and absorption near the edge was often only half the measured."}, "caution": "The crystal's structure or ground state is in some doubt; see the notes after the results.", "values": {"refractive_index_at_long_wavelengths": 3.38, "electronic_permittivity": 11.4, "refractive_index_at_589_nm": 4.11, "refractive_index_at_589_nm_by_polarisation": {"at 25° from a": 4.03, "along b": 4.07, "at 10° from c": 4.21}, "birefringence_at_long_wavelengths": 0.041, "birefringence_at_589_nm": 0.176, "abbe_number": null, "onset_of_direct_absorption_at_1_per_μm_eV": 0.88, "onset_above_band_gap_eV": 0.15, "onset_of_direct_absorption_at_10_per_μm_eV": 2.02, "direct_absorption_at_589_nm_per_μm": 12, "efficiency_of_an_ideal_solar_cell_0.5_μm_thick_by_direct_absorption_percent": 21.7}, "structure": {"cell": {"a": 8.501, "b": 8.502, "c": 7.228, "beta": 125.65}, "sites": [["Cd", "4a", 0, 0.1354, 0], ["Sn", "4a", 0.0113, 0.3777, 0.5008], ["As", "4a", 0.1341, 0.1243, 0.7497], ["P", "4a", 0.1296, 0.3808, 0.2514]], "relaxed_in": "r²SCAN+rVV10", "starting_structure": "a calculated one from the Open Quantum Materials Database"}, "ground_state": {"method": "r²SCAN+rVV10", "program": "dft", "energy_above_hull_meV_per_atom": 2, "magnetic_order": "none"}, "notes_on_the_results": {"notes": ["Every transition is moved up by 0.35 eV, which makes the least direct gap 0.73 eV, as in HSE06. That is also its band gap.", "The transition across r²SCAN+rVV10's least direct gap, at Γ, is allowed: its Kane energy 2|p|²/m is 4.02 eV, as a mean over polarisations. Another strong transition lies only 0.14 eV higher, and isn't counted.", "Some polarisation reaches 1 per μm at 0.77 eV, and at 0.91 eV all of them do, a spread of 0.14 eV. The first polarisation lies nearly perpendicular to the ab plane and the last along b, 90° apart.", "Up to 8 eV, the mean ε₂, smoothed, has peaks of 12 at 2.6 eV and 15 at 4.7 eV.", "Light of 589 nm lies above the direct gap, so the index there is the real part of a complex one, which we haven't tested and which can change fast with the wavelength. The mean index doesn't rise from 656 nm to 486, where it is 3.86 and 3.79, so it has no Abbe number.", "Sunlight (AM1.5G) offers 58.9 mA/cm² above the band gap of 0.73 eV, of which a film 500 nm thick on a mirror, with no reflection at its front, absorbs 52.5. With only the radiative loss of a perfect absorber with that gap, a film's efficiency would be 21.7%.", "The onsets share the error of HSE06's gap. In our tests on 27 semiconductors to which it gave under 1 eV, HSE06 missed the measured gap by 0.2 eV on average.", "The remaining notes are on the crystal's structure and ground state.", "In r²SCAN+rVV10, a gap as narrow as this crystal's is often half the real one, or less."]}, "run_times": {"this_property": ["HSE06 single point (8 atoms, 75 k-points): 20 s on 16 vCPUs (AMD EPYC).", "r²SCAN+rVV10 single point with independent-particle optics, 2 runs (8 atoms, 147 k-points): 28 s (1 k-point for the optics, 11 empty bands) and 15 min (39 empty bands) on 4 vCPUs (AMD EPYC).", "Together these used 67 vCPU-minutes."]}}